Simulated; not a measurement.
{"formula": "Ni3PtSi4", "space_group": "P2_1/m", "property": "dilute substitutional solute", "of": {"solute": "Ga"}, "method": {"name": "r²SCAN supercell, relaxed in a fixed cell and corrected for its strain", "program": "dft", "known_error": "In pure non-magnetic metals, plain r²SCAN missed 22 measured heats of solution by 0.13 eV on average and up to 0.5, 32 changes of volume by 0.6 Å³ and up to 3.8, with transition metals' the worst, and 18 bindings with a vacancy by 0.07 eV and up to 0.2, and all three heats at saturation were 0.3 to 0.7 eV too high; no compound was checked."}, "notes": ["One atom of Ga took the place of one of Si or Pt or Ni in a supercell of 96 atoms that repeats every 10.4 Å, and the atoms were relaxed in the fixed cell. Each of eight unlike sites was calculated.", "No site between the atoms was calculated. Each relaxation kept its starting symmetry, so a lower form with less would have been missed. Zero-point motion and the entropy of vibrations are left out.", "An element's sites are numbered in the order in which the structure lists them.", "The values leave out spin–orbit coupling."], "structure": {"cell": {"a": 5.217, "b": 3.423, "c": 11.401, "beta": 90.28}, "sites": [["Ni", "2e", 0.0028, 0.25, 0.3506], ["Ni", "2e", 0.5063, 0.25, 0.9011], ["Ni", "2e", 0.5065, 0.25, 0.4096], ["Pt", "2e", 0.0048, 0.25, 0.8423], ["Si", "2e", 0.1781, 0.25, 0.5401], ["Si", "2e", 0.2009, 0.25, 0.0415], ["Si", "2e", 0.6632, 0.25, 0.219], ["Si", "2e", 0.676, 0.25, 0.6957]], "relaxed_in": "r²SCAN", "starting_structure": "an ordered model of a disordered alloy, made by putting other elements into a structure from the Materials Project or the Crystallography Open Database and relaxing it with the learned potential PET-OMat"}, "values": {"replaces": "Si", "site": ["Si", "2e", 0.676, 0.25, 0.6957], "heat_of_solution_from_its_element_eV": -0.35, "chemical_potential_of_the_replaced_atom_for_that_heat_from_its_element_eV": -0.31, "heat_of_solution_at_saturation_eV": 0.23, "change_of_volume_Å3_per_solute_atom": 1.6}, "ground_state": {"method": "r²SCAN", "program": "dft", "energy_above_hull_meV_per_atom": 6, "magnetic_order": "none"}, "notes_on_the_results": {"notes": ["Its heat of solution on Si4 is −0.35 eV, counted from α-Ga (space group Cmce), so dissolving it gives off heat. That is for the growth of the host that favours the solute most, with a chemical potential, counted from the element at 0 K, of −0.31 eV for Si, in equilibrium with solid NiPtSi₂ (structure by analogy) and solid Ni₂Si from the Materials Project. It would be −0.33 eV on Si2, −0.32 eV on Si3, −0.25 eV on Si1, 1.70 eV on Pt, 1.76 eV on Ni1, 1.80 eV on Ni2 and 1.84 eV on Ni3, in the growth that favours each. So those differences aren't site preferences. In a growth in which the host is poorest in Si, the Ga prefers the site of Si4 to that of Pt by 2.27 eV. In a growth in which the host is poorest in Pt, the Ga prefers the site of Si4 to that of Pt by 1.85 eV. In a growth in which the host is poorest in Ni, the Ga prefers the site of Si4 to that of Pt by 1.85 eV. At saturation the heat on Si4 is 0.23 eV, with chemical potentials, counted from the elements at 0 K, of −0.37 eV for Ga and −0.10 eV for Si, in equilibrium with solid NiSi from the Materials Project and solid Pt₄GaSi₃ (structure by analogy). That heat depends on how stable solid Pt₄GaSi₃ really is, for which only a predicted structure was used. The higher that is, the less dissolves.", "Relaxing moves the nearest atoms: 5 Ni by 0.07 Å outwards on average; 1 Pt by 0.05 Å outwards; 2 Si by under 0.01 Å on average. By the cell's stress and the host's bulk modulus, each atom of Ga would swell the crystal by 1.6 Å³, or 13% of a mean atom's volume. No moment was put on the solute."]}, "run_times": {"this_property": ["Choice of a supercell: 2 s on 16 vCPUs (Intel Xeon).", "r²SCAN single point, 19 runs: from 23 s (16 atoms, 720 k-points) to 6.9 min (96 atoms, 120 k-points) on 16 vCPUs (AMD EPYC), summing to 81 min.", "r²SCAN relaxation in a fixed cell, 16 runs (96 atoms, 3×3×3 k-mesh): from 2.1 min (4 steps) to 4.4 min (6 steps) on 16 vCPUs (AMD EPYC), summing to 46 min.", "Together these used 34 vCPU-hours.", "Its runs, timed or not, include those on the perfect crystal, but not any shared ones behind its elements' energies and its competing phases."]}}